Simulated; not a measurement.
{"material": "amorphous Ge₃₈Te₃₄Se₂₈", "family": "selector and phase-change alloys", "design": {"base": "Ge", "second": "Se", "second_percent": 28, "third": "Te", "third_percent": 34, "fourth": null, "fourth_percent": 0}, "nominal_atomic_percent": {"Ge": 38.0, "Se": 28.0, "Te": 34.0}, "method": "One cell of this glass, which learned potentials quenched from the melt and DFT then relaxed. One cell's values scatter about the glass's. The melts were cooled under a load, which was chosen to bring six trial glasses near their measured densities. So fast a quench leaves more disorder than a real glass has, and the composition may really crystallise or unmix. VASP then calculated the cells in r²SCAN+rVV10 at one k-point, without spin. A cell counts as relaxed if no force is over 0.15 eV/Å. A learned potential proposes how the ions follow a strain or a field, and directions in which it slides are pinned. That can leave one cell's modulus a fifth too high. The moduli are Voigt's averages, an upper bound. Neighbours are counted within 0.4 Å of the sum of their covalent radii but not across four-membered rings, and their means are over the atoms. The mean bond length averages each kind of bond's median. The formation energy is from the elements' crystals and molecules, whose runs had their own cutoff and k-meshes, with no correction. The electrons' responses are plain r²SCAN's. The spectrum is of independent electrons on a finer mesh, with the empty bands raised by HSE06's shift. Tauc's line is fitted where α is 100,000 to 400,000 per cm. The index is at 1550 nm, from that spectrum alone. The index leaves out the defects' absorption, below the Tauc gap or under 0.25 eV in r²SCAN. A nearly gapless cell's index can be a fifth from the others'.", "check_against_measurements": {"summary": "Against measurements on chalcogenide films and glasses, this method's mean error, and its root-mean-square error in a change, were: density 3% low and 4% (32 cases, and 1 with no value); Young's modulus 14% low and 20% (32 cases); index 7% high and 11% (18 cases); dielectric constant κ 4% high and 24% (8 cases, and 2 with no value); Tauc gap 22% low and 29% (27 cases). Over amorphous materials of all sorts, they were 1% high and 2% for 50 bond lengths, and 1% high and 13% for 53 coordination numbers. Between like materials the Tauc gap did no better than predicting no change. There were too few cases to judge dielectric constant κ. No formation energy or thermal conductivity was compared.", "properties": {"density": {"bar": "met", "least_change_taken_as_resolved": "10%"}, "Young's modulus": {"bar": "missed, with an error in a change of 20%, against a bar of 13% and 44% for predicting no change", "least_change_taken_as_resolved": "22%"}, "refractive index": {"bar": "missed, with an error in a change of 11%, against a bar of 3.5% and 22% for predicting no change", "least_change_taken_as_resolved": "13%"}, "mean bond length": {"bar": "missed, with an error in a change of 2.7% among films, against a bar of 2% and 22% for predicting no change", "least_change_taken_as_resolved": "4%"}, "mean coordination number": {"bar": "missed, with an error in a change of 13% (15% among films), against a bar of 10% and 69% for predicting no change", "least_change_taken_as_resolved": "17%"}}, "failed": {"Tauc gap, between like materials": "an error in a change of 29%, against a bar of 9% and 24% for predicting no change"}}, "atoms_in_the_cell": {"Ge": 38, "Se": 28, "Te": 34}, "density_g_per_cm3": 5.076, "youngs_modulus_gpa": 22.605, "mean_coordination": 2.68, "mean_bond_length_angstrom": 2.535, "formation_energy_ev_per_atom": -0.057, "bulk_modulus_gpa": 16.781, "shear_modulus_gpa": 8.861, "failures": [], "structure_from_the_learned_potential": {"cubic_cell_side_angstrom": 14.547, "positions_angstrom": {"Ge": [[10.056, 6.326, 3.649], [2.351, 13.611, 5.739], [11.52, 10.882, 6.068], [0.243, 14.455, 2.057], [2.65, 1.133, 14.301], [3.18, 6.096, 7.199], [6.414, 6.596, 2.121], [8.992, 5.441, 0.04], [0.383, 3.698, 7.694], [9.102, 14.282, 7.092], [3.316, 9.211, 11.239], [5.392, 7.902, 10.336], [7.21, 1.944, 9.035], [10.226, 2.821, 12.52], [13.524, 7.628, 11.045], [7.398, 12.44, 1.38], [9.033, 10.971, 4.378], [10.632, 14.272, 12.294], [3.364, 6.803, 14.478], [8.157, 0.281, 3.843], [5.428, 9.344, 6.43], [13.026, 11.339, 12.611], [9.193, 3.427, 6.625], [9.087, 3.996, 10.554], [3.965, 0.18, 8.337], [4.945, 12.864, 13.314], [3.015, 7.76, 3.684], [8.447, 3.257, 2.622], [13.304, 6.235, 4.782], [11.363, 12.175, 9.238], [12.072, 5.649, 8.891], [14.502, 11.962, 4.789], [8.322, 10.951, 8.047], [0.638, 3.504, 1.621], [1.192, 8.209, 14.216], [13.906, 7.725, 2.703], [4.626, 11.143, 8.704], [6.156, 6.596, 12.356]], "Se": [[7.934, 9.337, 6.183], [6.518, 1.824, 3.215], [13.96, 10.631, 6.644], [7.957, 10.315, 2.215], [11.481, 13.373, 7.16], [8.775, 0.991, 13.062], [2.43, 12.891, 8.043], [1.421, 9.075, 2.506], [7.043, 4.296, 0.747], [7.23, 12.161, 13.546], [2.29, 11.695, 4.332], [10.871, 4.021, 14.483], [8.594, 6.366, 12.436], [12.108, 1.539, 11.787], [9.936, 1.234, 5.133], [9.586, 1.978, 9.09], [9.374, 7.31, 1.495], [5.338, 13.317, 2.246], [12.578, 3.993, 7.279], [6.786, 2.778, 6.88], [2.725, 9.566, 8.944], [9.59, 12.995, 10.559], [1.285, 7.627, 11.744], [9.214, 13.905, 1.922], [11.799, 4.807, 3.319], [11.551, 12.767, 13.899], [10.605, 10.025, 8.522], [6.732, 3.589, 10.708]], "Te": [[5.007, 0.929, 13.278], [0.346, 1.489, 9.059], [0.595, 14.233, 13.579], [3.578, 12.032, 11.252], [0.709, 11.387, 14.008], [12.205, 9.554, 1.763], [11.142, 7.783, 5.507], [1.746, 5.342, 9.201], [12.842, 5.104, 11.308], [7.335, 12.87, 5.351], [3.778, 3.975, 5.829], [2.836, 1.703, 10.104], [2.612, 1.378, 2.333], [7.876, 5.216, 4.533], [1.301, 3.188, 13.477], [4.169, 4.865, 12.835], [1.147, 3.581, 5.184], [13.047, 1.897, 1.909], [6.235, 14.103, 9.472], [5.611, 8.282, 14.343], [12.531, 11.951, 3.1], [14.532, 0.021, 5.186], [13.718, 12.226, 10.264], [3.61, 5.575, 2.313], [5.246, 9.035, 3.707], [1.8, 7.862, 5.947], [4.373, 0.647, 5.771], [3.761, 11.868, 0.874], [13.335, 7.871, 8.441], [14.031, 6.317, 0.474], [11.856, 9.02, 12.478], [5.638, 6.846, 7.804], [6.976, 9.969, 10.222], [9.475, 5.941, 8.793]]}}, "structure_relaxed_by_dft": {"cubic_cell_side_angstrom": 14.495, "positions_angstrom": {"Ge": [[9.956, 6.358, 3.648], [2.487, 13.65, 5.726], [11.499, 10.9, 5.964], [0.347, 14.368, 2.124], [2.568, 1.199, 14.265], [3.154, 6.164, 7.184], [6.334, 6.587, 2.09], [9.073, 5.363, 0.077], [0.475, 3.584, 7.74], [9.234, 14.259, 7.158], [3.294, 9.154, 11.212], [5.433, 7.929, 10.238], [7.375, 1.973, 9.041], [10.178, 2.715, 12.494], [13.255, 7.583, 11.023], [7.33, 12.351, 1.323], [8.951, 10.955, 4.197], [10.527, 14.13, 12.247], [3.301, 6.815, 14.346], [8.089, 0.182, 3.875], [5.455, 9.358, 6.381], [12.882, 11.212, 12.597], [9.259, 3.36, 6.59], [9.075, 4.385, 10.902], [4.042, 0.31, 8.411], [4.926, 12.902, 13.215], [2.899, 7.698, 3.678], [8.407, 3.251, 2.613], [13.202, 6.125, 4.804], [11.411, 12.172, 9.168], [12.046, 5.468, 8.819], [0.041, 11.953, 4.837], [8.303, 10.963, 7.886], [0.657, 3.509, 1.804], [1.079, 8.206, 14.14], [13.759, 7.72, 2.725], [4.645, 11.108, 8.626], [6.098, 6.442, 12.14]], "Se": [[7.949, 9.271, 6.03], [6.51, 1.789, 3.191], [13.916, 10.567, 6.607], [7.868, 10.192, 2.034], [11.654, 13.446, 7.173], [8.673, 0.916, 13.01], [2.56, 12.939, 8.032], [1.324, 9.073, 2.506], [7.07, 4.249, 0.66], [7.211, 12.211, 13.422], [2.38, 11.715, 4.332], [10.889, 3.841, 14.482], [8.705, 6.355, 12.387], [12.028, 1.419, 11.726], [9.936, 1.13, 5.08], [9.745, 1.9, 8.784], [9.441, 7.311, 1.405], [5.281, 13.19, 2.243], [12.597, 3.791, 7.24], [6.819, 2.85, 6.927], [2.731, 9.535, 8.873], [9.551, 12.932, 10.43], [1.056, 7.791, 11.648], [9.173, 13.746, 1.961], [11.637, 4.743, 3.366], [11.359, 12.61, 13.872], [10.645, 10.046, 8.366], [6.812, 3.547, 10.76]], "Te": [[4.954, 1.031, 13.252], [0.341, 1.384, 9.093], [0.505, 14.167, 13.65], [3.594, 11.939, 11.2], [0.599, 11.228, 14.019], [11.99, 9.615, 2.009], [11.056, 7.681, 5.638], [1.828, 5.261, 9.215], [12.61, 5.029, 11.304], [7.158, 12.726, 5.287], [3.8, 4.077, 5.78], [2.763, 1.588, 10.298], [2.682, 1.48, 2.334], [7.688, 5.285, 4.421], [1.197, 3.316, 13.549], [4.02, 4.836, 12.752], [1.183, 3.613, 5.194], [13.049, 1.838, 1.993], [6.322, 14.117, 9.534], [5.576, 8.243, 14.05], [12.649, 12.091, 3.068], [0.104, 0.092, 5.215], [13.694, 12.209, 10.34], [3.613, 5.562, 2.226], [5.167, 8.918, 3.705], [1.656, 7.836, 5.912], [4.477, 0.777, 5.824], [3.725, 11.844, 0.758], [13.293, 7.693, 8.376], [13.811, 6.349, 0.428], [11.504, 9.043, 12.293], [5.648, 6.864, 7.746], [7.146, 9.893, 10.139], [9.457, 5.805, 8.669]]}}, "run_times": ["melt and quench on a learned NEP in LAMMPS, and an anneal on PET-MAD-S 1.6, 6 runs (100 atoms): 740 to 1,062 s each on 4 vCPUs (AMD EPYC, Intel Xeon).", "r²SCAN+rVV10 relaxation in VASP, 6 runs (100 atoms): 411 to 1,327 s each on 16 vCPUs (AMD EPYC, Intel Xeon).", "r²SCAN response to a field in VASP, 3 runs (100 atoms): 1,744 to 2,375 s each on 16 vCPUs (AMD EPYC).", "r²SCAN+rVV10 force constants in VASP, 3 runs (100 atoms): 442 to 1,626 s each on 16 vCPUs (AMD EPYC, Intel Xeon).", "r²SCAN+rVV10 elastic constants in VASP, 6 runs (100 atoms): 751 to 1,613 s each on 16 vCPUs (AMD EPYC).", "HSE06 levels in VASP, 4 runs (100 atoms): 226 to 365 s each on 16 vCPUs (AMD EPYC).", "r²SCAN optical spectrum in VASP, 4 runs (100 atoms): 429 to 1,012 s each on 16 vCPUs (AMD EPYC, Intel Xeon).", "r²SCAN response to a field in VASP, with no result: 96 s on 16 vCPUs (AMD EPYC)."]}